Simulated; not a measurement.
{"formula": "ZrTi2Ta", "space_group": "P4/mmm", "property": "magnetic ordering temperature, exchange couplings and magnons", "method": {"name": "r²SCAN linear response, with a classical Monte Carlo", "program": "The DFT code and UppASD 6.0.2"}, "notes": ["The spins are turned slightly, with all the electrons free to relax, and the energy is mapped on E = −Σ J e·e over pairs of unit vectors, so a positive J favours parallel spins.", "The model leaves out anisotropy, which can hold a collinear order against a small gain.", "The Curie–Weiss temperature is much rougher than an ordering temperature, and can have the wrong sign where couplings compete.", "A coupling's neighbours are the number of such pairs that an atom of its first site has, on average.", "The values leave out spin–orbit coupling.", "The remaining notes are on the crystal's structure and ground state.", "r²SCAN can give a metal moments that are too large, or that the real one lacks, and can choose the wrong order."], "caution": "Some of these results are doubtful; see the notes after them.", "values": {"neel_temperature_K": null, "mean_field_temperature_K": null, "curie_weiss_temperature_K": -456, "model_keeps_the_order": false, "magnon_bandwidth_meV": null, "mean_spins_with_what_they_induce_μB": {"Ti": 1.86}, "chief_couplings": [{"pair": "Ti–Ti", "distance_Å": 3.02, "neighbours": 1, "spins": "opposed", "J_meV": -80.6}, {"pair": "Ti–Ti", "distance_Å": 3.38, "neighbours": 4, "spins": "opposed", "J_meV": -31.7}, {"pair": "Ti–Ti", "distance_Å": 3.75, "neighbours": 1, "spins": "opposed", "J_meV": -21.0}, {"pair": "Ti–Ti", "distance_Å": 4.53, "neighbours": 4, "spins": "parallel", "J_meV": 8.1}, {"pair": "Ti–Ti", "distance_Å": 4.77, "neighbours": 4, "spins": "parallel", "J_meV": 13.8}, {"pair": "Ti–Ti", "distance_Å": 6.75, "neighbours": 2, "spins": "parallel", "J_meV": -4.5}, {"pair": "Ti–Ti", "distance_Å": 6.75, "neighbours": 4, "spins": "parallel", "J_meV": 2.1}]}, "structure": {"cell": {"a": 3.375, "c": 6.761}, "sites": [["Zr", "1a", 0, 0, 0], ["Ti", "2h", 0.5, 0.5, 0.277], ["Ta", "1b", 0, 0, 0.5]], "relaxed_in": "r²SCAN", "starting_structure": "a calculated one from the Alexandria database"}, "ground_state": {"method": "r²SCAN", "program": "dft", "energy_above_hull_meV_per_atom": 57, "magnetic_order": "antiferromagnetic"}, "notes_on_the_results": {"notes": ["The state that began with all its spins parallel has lost its moments, and lies 79 meV per spin above this order in r²SCAN, which is far less than parallel spins do in the model. So its spins don't follow the model, and none of these values can be relied on.", "In this calculation it is a metal.", "All of one atom's couplings add up to: Ti +299 meV. In such a sum each counts as positive where it favours this order. The model fades them out between 12 and 24 Å, and each sum is of the faded ones, though the chief couplings are given whole. In the model, parallel spins lie 209 meV per spin above this order, with the structure held.", "Cooled in UppASD, the model ends in another collinear order, 10 meV per spin below this order. That gain is 6.3% of the cooled state's energy. In that state the Ti–Ti pairs at 3.75 Å that are opposed in this order have a mean cosine of +1.00, and the Ti–Ti pairs at 6.07 Å that are opposed in this order have a mean cosine of +1.00.", "In a classical Monte Carlo (UppASD) the cooled state orders at 916 K, against 1240 K in mean field. Since that state isn't the collinear order that was calculated, neither of its temperatures is given as a value. Couplings from small turns may not hold so far from the calculated order, so they suggest only that turning some spins would lower it.", "The response is on a k-mesh of 576 points, with a smearing of 0.1 eV.", "A metal's distant couplings converge slowly. In our test on 142 metals of up to 16 atoms, by the force theorem, a k-mesh 1.5 times as fine, with the couplings faded out by 36 Å, changed the mean-field temperature by a median 1%. It changed those stiffnesses and magnon speeds that we would give as values by a median 3%, and one in ten by over 14%, and it reversed the order's stability against small turns in 9 of the metals."]}, "run_times": {"this_property": ["r²SCAN single point (8 atoms, 96 k-points, spin-polarised, light settings): 11 s on 4 vCPUs (Intel Xeon).", "r²SCAN single point with exchange couplings (8 atoms, 576 k-points, spin-polarised): 13 min on 8 vCPUs (Intel Xeon).", "UppASD, classical Heisenberg Monte Carlo temperature scan with the model's ground state (4 spins and 2,978 couplings per cell, supercells of some thousands of spins): 11 min on 4 vCPUs (AMD EPYC).", "Together these used 2.5 vCPU-hours."]}}